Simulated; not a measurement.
{"formula": "ScAlCl6", "space_group": "C2", "property": "Bader charges", "method": {"name": "r²SCAN+rVV10, with Bader's analysis of the density", "program": "our DFT code", "known_error": "In our tests on over 100 crystals, our DFT code's and VASP's mean charges of an element differed by 0.01 e in the median, and by about 0.3 e at most, in perchlorates, where our DFT code's match a calculation with all the electrons."}, "notes": ["A Bader charge is not an oxidation state: in a salt it's usually smaller, and in an alloy it also counts how the atoms share the space.", "Our own script averages the atoms' charges, and gives any maximum of the density on a bond between two like atoms of a non-metal or metalloid to those atoms.", "The remaining notes are on the crystal's structure and ground state.", "The gap of a halide in r²SCAN+rVV10 is typically 25 to 35% too narrow, by our tests."], "values": {"mean_charges_e": {"Sc": 2.01, "Al": 2.47, "Cl": -0.75}, "mean_basin_volumes_Å3": {"Sc": 9.5, "Al": 4.2, "Cl": 29.6}}, "structure": {"cell": {"a": 6.158, "b": 10.659, "c": 6.173, "beta": 109.11}, "sites": [["Sc", "2a", 0, 0, 0], ["Al", "2a", 0, 0.3327, 0], ["Cl", "4c", 0.2193, 0.1758, 0.2354], ["Cl", "4c", 0.2323, 0.3389, 0.7695], ["Cl", "4c", 0.2396, 0.4837, 0.2331]], "relaxed_in": "r²SCAN+rVV10", "starting_structure": "a calculated one from the Open Quantum Materials Database"}, "ground_state": {"method": "r²SCAN+rVV10", "program": "our DFT code", "energy_above_hull_meV_per_atom": 12, "magnetic_order": "none"}, "run_times": {"this_property": ["Our DFT code, r²SCAN+rVV10 single point with Bader charges (8 atoms, 6×6×6 k-mesh): 35 s on 4 vCPUs (Intel Xeon)."]}}